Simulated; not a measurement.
{"formula": "LaGdZn6Si3", "space_group": "P-6", "property": "Bader charges", "method": {"name": "r²SCAN, with Bader's analysis of the density", "program": "our DFT code", "known_error": "In our tests on over 100 crystals, our DFT code's and VASP's mean charges of an element differed by 0.01 e in the median, and by about 0.3 e at most, in perchlorates, where our DFT code's match a calculation with all the electrons."}, "notes": ["Sites are numbered by element in the order of the structure's list, and are given only where an element's atoms differ by 0.05 e or more.", "A Bader charge is not an oxidation state: in a salt it's usually smaller, and in an alloy it also counts how the atoms share the space.", "Our own script averages the atoms' charges, and gives any maximum of the density on a bond between two like atoms of a non-metal or metalloid to those atoms.", "Electrons between the atoms, as in an electride, count as an atom's unless the density has a maximum there.", "The remaining notes are on the crystal's structure and ground state.", "r²SCAN can choose the wrong magnetic order in a metal."], "structure": {"cell": {"a": 7.496, "c": 4.059}, "sites": [["La", "1a", 0, 0, 0], ["Gd", "1c", "1/3", "2/3", 0], ["Zn", "3j", 0.4841, 0.1348, 0], ["Zn", "3k", 0.3685, 0.3307, 0.5], ["Si", "3k", 0.0435, 0.3395, 0.5]], "relaxed_in": "r²SCAN", "starting_structure": "a calculated one from the Open Quantum Materials Database"}, "values": {"mean_charges_e": {"La": 1.42, "Gd": 1.5, "Zn": -0.03, "Si": -0.92}, "charges_of_unlike_sites_e": {"Zn1": -0.12, "Zn2": 0.07}, "mean_basin_volumes_Å3": {"La": 21.7, "Gd": 18.3, "Zn": 15.7, "Si": 21.0}}, "ground_state": {"method": "r²SCAN", "program": "our DFT code", "energy_above_hull_meV_per_atom": 3, "magnetic_order": "antiferromagnetic"}, "run_times": {"this_property": ["Our DFT code, r²SCAN single point with Bader charges (22 atoms, 294 k-points, spin-polarised): 51 s on 16 vCPUs (AMD EPYC)."]}}